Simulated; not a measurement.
{"formula": "ScInSe2", "space_group": "R3m", "property": "Pockels effect", "method": {"name": "r²SCAN perturbation theory for χ⁽²⁾, the Raman tensors and the Born charges, and r²SCAN+rVV10 finite displacements for the vibrations at Γ, in a clamped cell at 0 K and at low optical frequency", "program": "The DFT code, with our own scripts for combining those by Veithen, Gonze and Ghosez's formula", "known_error": "The error of these figures isn't known, since our tests against measurement counted no such run."}, "caution": "The crystal's structure or ground state is in some doubt; see the notes after the results.", "structure": {"cell": {"a": 3.869, "c": 23.192}, "sites": [["Sc", "3a", 0, 0, 0], ["In", "3a", 0, 0, 0.168], ["Se", "3a", 0, 0, 0.3999], ["Se", "3a", 0, 0, 0.6007]], "relaxed_in": "r²SCAN+rVV10", "starting_structure": "a calculated one from the Alexandria database"}, "values": {"largest_r_pm_per_V": null, "largest_n3r_pm_per_V": null, "largest_n3r_over_the_permittivity_along_the_field_pm_per_V": null}, "ground_state": {"method": "r²SCAN+rVV10", "program": "dft", "energy_above_hull_meV_per_atom": 46, "magnetic_order": "none"}, "notes_on_the_results": {"notes": ["This run failed a check, so its figures are only in these notes, as calculated, and aren't given as values. In r²SCAN+rVV10 the gap is only 0.07 eV, under our limit of 0.3 eV, below which a response of third order may be far off. In r²SCAN+rVV10 the gap is only 0.07 eV, under our limit of 0.1 eV, below which the response to a field may not be converged.", "The electrons' response keeps r²SCAN's own gap, which is about 0.1 eV on its k-mesh, though a mesh can miss the band edges. The cell is clamped, as above its acoustic resonances, so the part that a piezoelectric strain adds is left out.", "r in pm/V, with its electrons' and its ions' parts in brackets, and x along a and z along c: r₂₂ = −5.61 (−0.80, −4.81), r₃₃ = +2.50 (+1.60, +0.90), r₅₁ = −2.02 (−0.40, −1.62), r₁₃ = +0.40 (−0.47, +0.87), and symmetry gives the rest.", "The largest coefficient for any polarisation of the light and direction of the field is 6.29 pm/V, for light polarised at θ = 72° from z and φ = −30° from x, and a field at θ = 84° from z and φ = 150° from x. The clamped permittivity along that field is 31.3.", "Of that coefficient, taken as positive, the electrons give +0.93 pm/V and the ions +5.36. The ions' largest parts come from the vibrations at 44 cm⁻¹ (+3.58 pm/V, with its kinetic energy 64% on In and 27% on Se) and 184 cm⁻¹ (+1.69 pm/V, with 77% on Sc and 23% on Se).", "The electrons' refractive index n at low frequency is 3.248 for light polarised across c and 3.528 along it. A field E changes the refractive index n by −n³rE/2.", "The product n³r reaches 222 pm/V, for about the same light and field as r.", "The ratio of n³r to the clamped permittivity along the field reaches 7.14 pm/V, for about the same light and field as r.", "The remaining notes are on the crystal's structure and ground state.", "Another structure of this formula, one built by analogy with a form of TlScSe₂, in space group R-3m, lies 10 meV per atom below the crystal.", "In r²SCAN+rVV10, a gap as narrow as this crystal's is often half the real one, or less."]}, "run_times": {"this_property": ["r²SCAN DFPT Raman tensors and χ⁽²⁾ with their ground state (4 atoms, 6×6×6 k-mesh, 16×16×16 k-mesh for the density and further k-points of its own for the field's response): 4.5 min on 16 vCPUs (AMD EPYC).", "r²SCAN+rVV10 finite-difference Γ-point phonons with their ground state (4 atoms, 256 k-points): 19 s on 16 vCPUs (AMD EPYC).", "r²SCAN DFPT permittivity and Born charges with their ground state (4 atoms, 256 k-points, 500-point k-mesh for the density and further k-points of its own for the field's response): 81 s on 4 vCPUs (AMD EPYC).", "Together these used 82 vCPU-minutes."]}}